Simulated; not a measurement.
{"formula": "ZrAt2", "space_group": "P2_1/m", "property": "relaxed structure and formation energy", "method": {"name": "r²SCAN+rVV10", "program": "our DFT code", "known_error": "On layered crystals in our tests, it missed measured formation enthalpies by 0.08 eV per atom and volumes by 1.9% on average."}, "notes": ["The values with spin–orbit coupling rest on a further run, with no atom moved. All the others leave it out. In our tests on six compounds, our DFT code and VASP differed by 0.01 eV per atom on average in the coupling's effect on the formation energy.", "The hull is built from a list of measured and predicted phases of these elements, in the same method. Most of those were relaxed by a learned potential and then loosely by DFT, which in a few left the potential's cell as it was.", "A label such as Zr1 counts that element's sites, in the structure's order.", "Nearly all the compounds of At from which the hull is built are copies of like elements' compounds, so a missing competing phase is likelier than usual.", "Spin–orbit coupling, left out unless a result names it, is strong in At. In our r²SCAN tests it raised four astatides' formation energies by 0.2 eV per At atom, lowered KAtF₄'s by as much, and narrowed the astatides' gaps by up to 0.9 eV.", "Astatine has no stable isotope, so this crystal is radioactive."], "caution": "Some of these results are doubtful; see the notes after them.", "values": {"formation_energy_eV_per_atom": -0.759, "energy_above_hull_meV_per_atom": 0, "band_gap_eV": 0.25, "gap_is_direct": false, "least_direct_gap_eV": 0.39, "density_g_per_cm3": 8.14, "volume_Å3_per_atom": 34.77, "magnetic_order": "none", "formation_energy_with_spin_orbit_eV_per_atom": -0.622, "band_gap_with_spin_orbit_eV": 0.23, "least_direct_gap_with_spin_orbit_eV": 0.36, "dimensions_of_bonding": 2, "is_polar": false, "nearest_neighbours_Å": {"Zr–At": 3.0}, "neighbours": {"Zr1": "6 At at 3.00 to 3.24 Å and 2 Zr at 3.20 Å [ZrAt₆ octahedron, angles 77 to 116°]", "Zr2": "6 At at 3.00 to 3.24 Å and 2 Zr at 3.20 Å [ZrAt₆ octahedron, angles 77 to 116°]", "At1": "3 Zr (2 at 3.09 and 1 at 3.24 Å)", "At2": "3 Zr (1 at 3.00 and 2 at 3.04 Å)", "At3": "3 Zr (2 at 3.09 and 1 at 3.24 Å)", "At4": "3 Zr (1 at 3.00 and 2 at 3.05 Å)"}, "lowest_mixture_of_other_formulas": [{"formula": "ZrAt3", "space_group": "Pmmn", "share_of_atoms": 0.889, "formation_energy_eV_per_atom": -0.836, "structure_is_by_analogy": true}, {"formula": "Zr", "share_of_atoms": 0.111}], "energy_above_that_mixture_meV_per_atom": -15}, "structure": {"cell": {"a": 7.028, "b": 3.847, "c": 15.478, "beta": 94.4}, "sites": [["Zr", "2e", 0.1818, 0.25, 0.497], ["Zr", "2e", 0.6825, 0.25, 0.0034], ["At", "2e", 0.0984, 0.25, 0.1093], ["At", "2e", 0.3933, 0.25, 0.8507], ["At", "2e", 0.5605, 0.25, 0.3906], ["At", "2e", 0.9418, 0.25, 0.6492]], "relaxed_in": "r²SCAN+rVV10", "before_relaxation": {"source": "a guess, made by putting other elements into another crystal's structure, with its cell estimated from like compounds, by learned potentials and a fit to DFT's volumes", "space_group": "P2_1/m", "cell": {"a": 7.001, "b": 4.029, "c": 15.664, "beta": 94.99}, "sites": [["Zr", "2e", 0.1735, 0.25, 0.4966], ["Zr", "2e", 0.6748, 0.25, 0.0043], ["At", "2e", 0.1098, 0.25, 0.1087], ["At", "2e", 0.3801, 0.25, 0.8553], ["At", "2e", 0.5662, 0.25, 0.3906], ["At", "2e", 0.9327, 0.25, 0.644]]}}, "notes_on_the_results": {"notes": ["DFT reaches this structure both by itself and after a learned potential has taken the relaxation's first steps. No distortion of lower symmetry was looked for, except any that an order of spins or orbitals brings, so the crystal may be unstable against one.", "With a gap as narrow as this crystal's, r²SCAN+rVV10 can put the wrong valley lowest, as it does in Ge.", "The strongest bonds, judged by their lengths, form layers, and the shortest contact between those is At–At at 4.23 Å.", "The formation energy is relative to ω-Zr (lower in r²SCAN+rVV10 than its usual form) and solid At₂ (a calculated form, as the solid has never been made).", "Another structure of this formula, one built by analogy with a form of ZrI₂, in space group Pmn2_1, is level with the crystal, and has nearly the same volume.", "The relaxed crystal is itself among the listed phases, one built by analogy with a form of ZrI₂.", "No moments survive from a start with parallel spins. The first, coarse run had moments, which died in the relaxation.", "The band gap is indirect, from a point near k = (0, 0.14, 0) to a point near k = (0.5, 0.13, 0). The least direct gap lies at a point near k = (0, 0.17, 0). Here k is in the reciprocal axes of the conventional cell.", "Spin–orbit coupling changes the gap by at most a third, and on average narrows the direct gaps by under a third of the least one, so the bands are taken not to be inverted by it.", "In r²SCAN+rVV10, a gap as narrow as this crystal's is often half the real one, or less."]}, "run_times": {"relaxation_and_ground_state": ["The learned potential PET-MAD, first guess at the structure, which DFT may not use (12 atoms): 21 s on 4 vCPUs (Intel Xeon).", "Our DFT code, r²SCAN+rVV10 single point, 5 runs (12 atoms): from 41 s (30 k-points) to 3.2 min (24 k-points, spin-polarised) on 4 vCPUs (Intel Xeon), summing to 9.2 min.", "Our DFT code, r²SCAN+rVV10 single point, 2 runs (12 atoms, 96 k-points): 30 to 33 s each on 16 vCPUs (Intel Xeon).", "Our DFT code, r²SCAN+rVV10 relaxation, unconverged (12 atoms, 96 k-points, spin-polarised, 31 steps): 25 min on 16 vCPUs (Intel Xeon).", "Our DFT code, r²SCAN+rVV10 relaxation, 6 runs (12 atoms): from 79 s (96 k-points, 3 steps) to 13 min (96 k-points, spin-polarised, 15 steps) on 16 vCPUs (Intel Xeon), summing to 37 min.", "Our DFT code, r²SCAN+rVV10 single point with band energies, 3 runs (12 atoms, 56 k-points): from 29 s (bands at 28 k-points) to 41 s (bands at 111 k-points) on 16 vCPUs (Intel Xeon), summing to 1.8 min.", "Our DFT code, r²SCAN+rVV10+SOC single point with band energies, 2 runs (12 atoms, 30 k-points): 4.4 min (bands at 14 k-points) and 31 min (with a search for the band edges over many further k-points) on 16 vCPUs (Intel Xeon).", "Together these used 27 vCPU-hours."]}}